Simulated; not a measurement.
{"formula": "CoCr3P6Te2O24", "space_group": "P1", "property": "relaxed structure and formation energy", "method": {"name": "r²SCAN+U (U = 2.3 eV on Co and 1 eV on Cr)", "program": "dft", "known_error": "On oxides and halides with a U in our tests, it missed measured formation enthalpies by 0.03 eV per atom and volumes by 1% on average. Its competing phases and elements may have used any of our builds. Put on one zero, their energies agreed within 0.13 meV per atom in nine of ten, but about one magnetic run in fifty ended in another state."}, "notes": ["A learned potential took the relaxation's first steps, and DFT finished it. No distortion of lower symmetry was looked for, except any that an order of spins or orbitals brings, so the crystal may be unstable against one.", "The values with spin–orbit coupling rest on a further run, with no atom moved and the spins started along c. All the others leave it out.", "The hull is built from a list of measured and predicted phases of these elements, in the same method. Most of those were relaxed by a learned potential and then loosely by DFT, which in a few left the potential's cell as it was.", "The energies of the metals with a U, and of O₂, F₂ and Cl₂, each have a shift that is fitted to measured formation enthalpies.", "A label such as Cr1 counts that element's sites, in the structure's order.", "In our tests on oxides, the gap in r²SCAN with a U missed measured ones by 0.5 eV on average, and was about as often too wide as too narrow.", "With spin–orbit coupling a gap in r²SCAN+U is usually too narrow, so it needn't be nearer the real one than the gap without.", "r²SCAN+U can choose the wrong magnetic order, or give one to a crystal that really has none.", "With a U, an order of the d orbitals can distort a crystal far more than it really does."], "caution": "Some of these results are doubtful; see the notes after them.", "structure": {"cell": {"a": 8.464, "b": 8.479, "c": 8.695, "alpha": 61.33, "beta": 61.93, "gamma": 60.19}, "sites": [["Co", "1a", 0, 0, 0], ["Cr", "1a", 0.1919, 0.1864, 0.4449], ["Cr", "1a", 0.4892, 0.4775, 0.5472], ["Cr", "1a", 0.7025, 0.684, 0.925], ["P", "1a", 0.0899, 0.7787, 0.7599], ["P", "1a", 0.2989, 0.5774, 0.2546], ["P", "1a", 0.396, 0.0725, 0.7446], ["P", "1a", 0.5767, 0.8731, 0.2458], ["P", "1a", 0.8008, 0.378, 0.7434], ["P", "1a", 0.8624, 0.2955, 0.2571], ["Te", "1a", 0.334, 0.3422, 0.9671], ["Te", "1a", 0.8612, 0.8516, 0.4308], ["O", "1a", 0.0168, 0.288, 0.3045], ["O", "1a", 0.0397, 0.7835, 0.948], ["O", "1a", 0.0883, 0.7421, 0.2496], ["O", "1a", 0.1303, 0.9487, 0.5977], ["O", "1a", 0.2431, 0.0237, 0.9192], ["O", "1a", 0.2857, 0.4049, 0.2496], ["O", "1a", 0.2912, 0.595, 0.7499], ["O", "1a", 0.2996, 0.5555, 0.4375], ["O", "1a", 0.3754, 0.1152, 0.5637], ["O", "1a", 0.3918, 0.265, 0.7474], ["O", "1a", 0.3946, 0.0538, 0.25], ["O", "1a", 0.4502, 0.6422, 0.0865], ["O", "1a", 0.556, 0.7015, 0.414], ["O", "1a", 0.5974, 0.9283, 0.7448], ["O", "1a", 0.6525, 0.3693, 0.6941], ["O", "1a", 0.6533, 0.8427, 0.064], ["O", "1a", 0.6686, 0.3158, 0.4015], ["O", "1a", 0.7316, 0.9222, 0.2598], ["O", "1a", 0.7341, 0.5829, 0.746], ["O", "1a", 0.7989, 0.2322, 0.9331], ["O", "1a", 0.8569, 0.4368, 0.0678], ["O", "1a", 0.9282, 0.0804, 0.2539], ["O", "1a", 0.9494, 0.7272, 0.7448], ["O", "1a", 0.9966, 0.3432, 0.5976]], "relaxed_in": "r²SCAN+U (U = 2.3 eV on Co and 1 eV on Cr)", "before_relaxation": {"source": "a calculated one from the Materials Project", "space_group": "R3", "cell": {"a": 8.65, "c": 21.92}, "sites": [["Co", "3a", 0, 0, 0], ["Cr", "3a", 0, 0, 0.1948], ["Cr", "3a", 0, 0, 0.4883], ["Cr", "3a", 0, 0, 0.6985], ["P", "9b", 0.0405, 0.3726, 0.7584], ["P", "9b", 0.0475, 0.6695, 0.2566], ["Te", "3a", 0, 0, 0.3466], ["Te", "3a", 0, 0, 0.8556], ["O", "9b", 0.0108, 0.8102, 0.5315], ["O", "9b", 0.0123, 0.2159, 0.0316], ["O", "9b", 0.0128, 0.1791, 0.7617], ["O", "9b", 0.0183, 0.8335, 0.2572], ["O", "9b", 0.1355, 0.6675, 0.3161], ["O", "9b", 0.1401, 0.4651, 0.8167], ["O", "9b", 0.1704, 0.4882, 0.0929], ["O", "9b", 0.1708, 0.6849, 0.5863]]}}, "values": {"formation_energy_eV_per_atom": -2.114, "energy_above_hull_meV_per_atom": 91, "band_gap_eV": 1.32, "gap_is_direct": false, "least_direct_gap_eV": 1.68, "density_g_per_cm3": 3.82, "volume_Å3_per_atom": 12.57, "magnetic_order": "ferrimagnetic", "kind_of_order_is_decided_in_this_method": false, "formation_energy_with_spin_orbit_eV_per_atom": -2.112, "band_gap_with_spin_orbit_eV": 1.2, "dimensions_of_bonding": 3, "is_polar": true, "nearest_neighbours_Å": {"P–O": 1.49, "Cr–O": 1.89, "Co–O": 1.9, "Te–O": 1.95}, "neighbours": {"Co": "6 O (3 at 1.90 to 1.93 and 3 at 2.32 to 2.44 Å) [CoO₆ octahedron, uneven bonds, angles 65 to 117°]", "Cr1 and Cr3": "6 O at 1.92 to 2.06 Å [CrO₆ octahedron, angles 80 to 98°]", "Cr2": "6 O at 1.89 to 2.04 Å [CrO₆ octahedron, angles 76 to 103°]", "P1, P2, P3, P4, P5 and P6": "4 O at 1.49 to 1.64 Å", "Te1": "2 O at 2.07 and 2.08 Å (74° apart)", "Te2": "3 O (2 at 1.95 and 1 at 1.96 Å) [TeO₃ trigonal pyramid]", "O1, O4, O6, O8, O9, O11, O12, O13, O14, O15, O16, O17, O19, O21, O23 and O24": "1 P at 1.50 to 1.55 Å and 1 Cr at 1.89 to 2.06 Å (P–O–Cr 132 to 162°)", "O2, O5 and O20": "1 P at 1.49 to 1.51 Å and 1 Co at 1.90 to 1.93 Å (P–O–Co 125 to 140°)", "O3, O18 and O22": "1 P at 1.63 Å, 1 Te at 1.95 to 1.96 Å (P–O–Te 134 to 141°) and 1 Co at 2.32 to 2.44 Å", "O7 and O10": "1 P at 1.63 to 1.64 Å, 1 Cr at 2.02 to 2.04 Å and 1 Te at 2.07 to 2.08 Å"}, "lowest_mixture_of_other_formulas": [{"formula": "CrPO4", "space_group": "Imma", "share_of_atoms": 0.458, "formation_energy_eV_per_atom": -2.47, "structure_is_from": "the Materials Project"}, {"formula": "P2Te2O9", "space_group": "Cc", "share_of_atoms": 0.316, "formation_energy_eV_per_atom": -1.856, "structure_is_from": "the Materials Project"}, {"formula": "Co2P2O7", "space_group": "P2_1/c", "share_of_atoms": 0.153, "formation_energy_eV_per_atom": -2.133, "structure_is_from": "the Materials Project"}, {"formula": "Cr2P4O13", "space_group": "P2_1/c", "share_of_atoms": 0.066, "formation_energy_eV_per_atom": -2.445, "structure_is_from": "the Materials Project"}, {"formula": "Te", "share_of_atoms": 0.007}], "energy_above_that_mixture_meV_per_atom": 91}, "notes_on_the_results": {"notes": ["The crystal's relaxation moved far from the starting structure.", "The crystal's relaxation began in space group R3 with 36 atoms in the primitive cell, and didn't keep that symmetry.", "Through its 6 O, Co shares a face with 1 Te, and corners with 6 P. Through their 6 O, Cr1 and Cr3 each share corners with 6 P. Through its 6 O, Cr2 shares an edge with 1 Te, and corners with 6 P. Through their 4 O, P1 to P4 and P6 each share corners with 1 Co, 3 Cr and 1 Te. Through its 4 O, P5 shares corners with 1 Co and 3 Cr. Through its 2 O, Te1 shares an edge with 1 Cr, and corners with 2 P. Through its 3 O, Te2 shares a face with 1 Co, and corners with 3 P.", "The formation energy is relative to Co's fitted energy, Cr's fitted energy, black P (measured enthalpies usually start from red P or else from white P, which lies higher), trigonal Te and O₂'s fitted energy.", "No other structure of this formula was found to lie lower.", "The magnetic order is undecided, since the lowest states are too close to rank with confidence.", "The starting structure's symmetry leaves electrons in a partly filled degenerate level, so strains that split it were tried too, and led to this state.", "Occupations of the d shells' natural orbitals, out of 1 for each spin, with U = 2.3 eV on Co and 1 eV on Cr: Co, majority 1.00 × 2, 0.99 × 3 and minority 1.00 × 2, 0.11, 0.10, 0.04; Cr1, majority 0.98, 0.97 × 2, 0.28, 0.26 and minority 0.22, 0.21, 0.09, 0.08 × 2; Cr2, majority 0.98, 0.97, 0.96, 0.29, 0.27 and minority 0.24, 0.22, 0.10, 0.09 × 2; Cr3, majority 0.98, 0.97 × 2, 0.28, 0.26 and minority 0.22, 0.20, 0.08 × 2, 0.07.", "The electrons with a U may settle in several states, and this is the lowest that a search found in this cell. The orbitals with a U have less symmetry than the starting structure, and the atoms were free to follow.", "The band gap runs from the top of the valence bands at Γ in the majority spin to the bottom of the conduction bands at the zone-boundary point k = (0.5, 0, 0) in the other. The least direct gap within one spin lies at Γ. Here k is in the reciprocal axes of the conventional cell.", "Its band edges weren't searched for again with spin–orbit coupling, so its gap with that may be too wide."]}, "run_times": {"relaxation_and_ground_state": ["The learned potential PET-OMat, first guess at the structure, which DFT may not use (36 atoms): 16 s on 4 vCPUs (AMD EPYC).", "r²SCAN+U single point, 2 runs (36 atoms): 38 s (3×3×3 k-mesh, spin-polarised) and 53 s (4×4×4 k-mesh, light settings) on 16 vCPUs (AMD EPYC).", "r²SCAN+U search for the lowest filling of the orbitals, 3 runs (36 atoms, spin-polarised, light settings): from 97 s (8 k-points) to 10 min (9 k-points) on 4 vCPUs (AMD EPYC), summing to 18 min.", "r²SCAN+U single point, 109 runs: from 17 s (36 atoms, 3×3×3 k-mesh, spin-polarised) to 7.4 min (72 atoms, 72 k-points, spin-polarised) on 16 vCPUs (AMD EPYC), summing to 2.2 h.", "r²SCAN+U relaxation, 10 runs (spin-polarised): from 1.9 min (36 atoms, 3×3×3 k-mesh, 10 steps) to 9.2 min (72 atoms, 24 k-points, 13 steps) on 16 vCPUs (AMD EPYC), summing to 57 min.", "r²SCAN+U single point with band energies, 3 runs (36 atoms, spin-polarised): from 46 s (3×3×3 k-mesh, bands at 20 k-points) to 3.2 min (108 k-points, bands at 121 k-points) on 16 vCPUs (AMD EPYC), summing to 6.6 min.", "r²SCAN+U+SOC single point with band energies (36 atoms, 3×3×3 k-mesh, bands at 20 k-points): 2.1 min on 16 vCPUs (AMD EPYC).", "Together these used 55 vCPU-hours."]}}